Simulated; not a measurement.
{"formula": "PdC10N2H10I2", "space_group": "C2/m", "property": "electric field gradients and quadrupole couplings", "method": {"name": "r²SCAN+rVV10", "program": "dft", "known_error": "In our tests on 74 crystals, 83 quadrupole couplings of various elements lay typically 10% from the measured ones, and within 25% four times in five, though small ones can be far off."}, "notes": ["The gradients are for atoms at rest. Vzz is the tensor's principal value of largest size. A coupling is the size of eQVzz/h, for the isotope's tabulated quadrupole moment Q (Stone, IAEA, INDC(NDS)-0833, 2021). A site's number counts its element's sites in the structure's order.", "Spin–orbit coupling is left out, which can move the gradients at and beside I. In our tests it moved some heavy elements' by next to nothing, and Bi's in Bi₂Se₃ by over half.", "Our tests had no ²H, and no ¹⁴N in a molecule. Where water or a CH₃, NH₃ or NH₄ group turns, a measured coupling is an average, and can be far smaller."], "caution": "Some of these results are doubtful; see the notes after them.", "values": {"sites": {"N": {"Vzz_1e21_V_per_m2": -4.27, "asymmetry": 0.12, "isotope": "14N", "quadrupole_coupling_size_MHz": 2.11, "highest_NQR_line_MHz": 1.65}, "H1": {"Vzz_1e21_V_per_m2": 2.77, "asymmetry": 0.03, "isotope": "2H", "quadrupole_coupling_size_MHz": 0.191, "highest_NQR_line_MHz": 0.145}, "H2": {"Vzz_1e21_V_per_m2": 2.7, "asymmetry": 0.08, "isotope": "2H", "quadrupole_coupling_size_MHz": 0.186, "highest_NQR_line_MHz": 0.143}, "H3": {"Vzz_1e21_V_per_m2": 2.84, "asymmetry": 0.05, "isotope": "2H", "quadrupole_coupling_size_MHz": 0.196, "highest_NQR_line_MHz": 0.15}, "Pd": {"Vzz_1e21_V_per_m2": null}, "C1": {"Vzz_1e21_V_per_m2": 4.13, "asymmetry": 0.06}, "C2": {"Vzz_1e21_V_per_m2": -2.95, "asymmetry": 0.93}, "C3": {"Vzz_1e21_V_per_m2": 3.06, "asymmetry": 0.09}, "I": {"Vzz_1e21_V_per_m2": 55.0, "asymmetry": 0.08, "Vzz_axis": "towards a neighbouring Pd", "isotope": "127I", "quadrupole_coupling_size_MHz": 914, "highest_NQR_line_MHz": 274}}}, "structure": {"cell": {"a": 7.611, "b": 15.224, "c": 5.498, "beta": 93.88}, "sites": [["N", "4g", 0, 0.1328, 0], ["H", "4g", 0, 0.386, 0], ["H", "8j", 0.1164, 0.1375, 0.6724], ["H", "8j", 0.1235, 0.3022, 0.6609], ["Pd", "2a", 0, 0, 0], ["C", "4g", 0, 0.3147, 0], ["C", "8j", 0.0648, 0.1772, 0.8152], ["C", "8j", 0.0673, 0.2681, 0.8102], ["I", "4i", 0.259, 0, 0.3455]], "relaxed_in": "r²SCAN+rVV10", "starting_structure": "a measured one from the Crystallography Open Database"}, "ground_state": {"method": "r²SCAN+rVV10", "program": "dft", "energy_above_hull_meV_per_atom": 212, "magnetic_order": "none"}, "notes_on_the_results": {"notes": ["In 10²¹ V/m², Vzz comes out as −9.07 (asymmetry 0.03) at Pd. That isn't given as a value, since it's what is left of large parts that cancel, on which our codes have disagreed.", "By Löwdin's projections, I's p orbital along the axis of Vzz holds 1.56 electrons, and the two across it 1.94 each on average. These counts move charge from anions to cations, so they compare only between sites with like neighbours, and to about 0.03 electron. In our tests such counts followed large changes of a gradient, but not always those of about 10%.", "Where the asymmetry is near 1, Vzz's sign and axis say little.", "The remaining notes are on the crystal's structure and ground state.", "Its volume ends 7% smaller and its cell's a ends 13% shorter than in the measured structure from which it began. The calculation leaves out thermal and zero-point expansion.", "In our tests on crystals of molecules, so narrow a gap in r²SCAN+rVV10 was typically 25 to 40% narrower than HSE06's."]}, "run_times": {"this_property": ["r²SCAN+rVV10 single point with electric field gradients (25 atoms, 120 k-points): 10 s on 16 vCPUs (AMD EPYC).", "r²SCAN+rVV10 single point (25 atoms, 120 k-points): 13 s on 16 vCPUs (AMD EPYC).", "Together these used 6.1 vCPU-minutes."]}}